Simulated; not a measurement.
{"material": "amorphous Al₄₆Ge₂₄Mg₁₉Si₁₁ oxide", "family": "silicate glasses and oxynitrides", "design": {"base": "Al", "second": "Mg", "second_percent": 19, "third": "Si", "third_percent": 11, "fourth": "Ge", "fourth_percent": 24, "nitrogen": 0}, "nominal_atomic_percent": {"Al": 17.83, "Ge": 9.3, "Mg": 7.36, "O": 61.24, "Si": 4.26}, "method": "One cell of this glass, which learned potentials quenched from the melt and DFT then relaxed. One cell's values scatter about the glass's. Springs kept the hot anions from pairing. So fast a quench leaves more disorder than a real glass has, and the composition may really crystallise or unmix. VASP then calculated the cells in r²SCAN+rVV10 at one k-point, without spin. A cell counts as relaxed if no force is over 0.15 eV/Å. A learned potential proposes how the ions follow a strain or a field, and directions in which it slides are pinned. That can leave one cell's modulus a fifth too high. The moduli are Voigt's averages, an upper bound. Neighbours are counted within 1.32 times the cation's usual distance to its three nearest anions, and their means are over the cations. The mean bond length averages each kind of bond's median. The formation energy is from the elements' crystals and molecules, whose runs had their own cutoff and k-meshes, with no correction. The electrons' responses are plain r²SCAN's. The spectrum is of independent electrons on a finer mesh, with the empty bands raised by HSE06's shift. Tauc's line is fitted where α is 30,000 to 200,000 per cm, and no gap is given where it ends well below the cells' lowest transitions. The index is at 633 nm, from ε∞ in a finite field, with that spectrum's dispersion.", "check_against_measurements": {"summary": "Against measurements on dense films and bulk glasses of oxides and oxynitrides, this method's mean error, and its root-mean-square error in a change, were: density 1% low and 5% (45 cases); Young's modulus 18% low and 21% (29 cases); index 1% high and 3% (34 cases); dielectric constant κ 3% low and 37% (76 cases); Tauc gap 13% low and 23% (31 cases, and 1 with no value). Over amorphous materials of all sorts, they were 1% high and 2% for 50 bond lengths, and 1% high and 13% for 53 coordination numbers. No formation energy or thermal conductivity was compared.", "properties": {"density": {"bar": "met", "least_change_taken_as_resolved": "12%"}, "Young's modulus": {"bar": "missed, with an error in a change of 21% (23% among films), against a bar of 11% and 64% for predicting no change", "least_change_taken_as_resolved": "26%"}, "refractive index": {"bar": "missed, with an error in a change of 4.1% among films, against a bar of 3.5% and 19% for predicting no change", "least_change_taken_as_resolved": "7%"}, "dielectric constant κ": {"bar": "missed, with an error in a change of 37% (45% among films), against a bar of 15% and 90% for predicting no change", "least_change_taken_as_resolved": "57%"}, "Tauc gap": {"bar": "missed, with an error in a change of 23%, against a bar of 9% and 39% for predicting no change", "least_change_taken_as_resolved": "26%"}, "mean bond length": {"bar": "missed, with an error in a change of 2.7% among films, against a bar of 2% and 22% for predicting no change", "least_change_taken_as_resolved": "4%"}, "mean coordination number": {"bar": "missed, with an error in a change of 13% (15% among films), against a bar of 10% and 69% for predicting no change", "least_change_taken_as_resolved": "17%"}}}, "atoms_in_the_cell": {"Al": 18, "Ge": 10, "Mg": 8, "O": 63, "Si": 4}, "density_g_per_cm3": 3.548, "youngs_modulus_gpa": 116.129, "mean_coordination": 4.5, "mean_bond_length_angstrom": 1.832, "formation_energy_ev_per_atom": -2.707, "static_dielectric_constant": 8.801, "refractive_index": 1.701, "tauc_gap_ev": 4.682, "bulk_modulus_gpa": 86.238, "shear_modulus_gpa": 45.521, "electronic_dielectric_constant": 2.843, "hse06_gap_between_levels_at_gamma_ev": 4.721, "failures": [], "structure_from_the_learned_potential": {"cubic_cell_side_angstrom": 10.623, "positions_angstrom": {"Al": [[5.541, 6.67, 0.296], [0.334, 2.104, 0.69], [10.522, 8.509, 9.131], [3.335, 6.324, 2.468], [5.417, 7.264, 7.821], [7.392, 7.36, 2.688], [4.129, 9.117, 1.151], [9.712, 8.208, 6.185], [7.823, 9.502, 8.28], [8.073, 2.038, 10.214], [3.21, 0.005, 5.24], [9.026, 4.109, 1.852], [9.817, 5.93, 4.151], [9.701, 5.603, 7.48], [5.956, 1.647, 5.31], [1.27, 4.436, 5.502], [7.323, 1.771, 2.634], [5.892, 4.334, 8.947]], "Ge": [[0.33, 4.977, 10.282], [6.444, 4.334, 3.66], [4.255, 4.876, 6.597], [4.989, 7.842, 4.649], [4.313, 4.036, 1.225], [5.523, 10.338, 9.252], [8.061, 2.68, 7.401], [8.399, 0.149, 5.243], [9.591, 9.029, 2.914], [0.304, 1.227, 8.631]], "Mg": [[2.038, 7.58, 4.576], [2.875, 7.071, 9.115], [9.468, 2.679, 4.544], [7.176, 5.791, 6.046], [7.566, 9.913, 0.468], [8.93, 6.843, 0.034], [3.573, 1.663, 7.489], [1.925, 3.992, 8.271]], "O": [[1.848, 7.369, 2.457], [9.059, 1.594, 6.146], [2.681, 10.34, 6.909], [0.504, 4.702, 7.051], [4.253, 0.738, 9.009], [5.315, 4.868, 10.599], [0.344, 0.695, 10.288], [1.616, 2.069, 7.911], [7.256, 0.328, 9.207], [9.531, 5.403, 9.284], [7.337, 3.603, 2.14], [0.17, 10.176, 7.937], [9.329, 2.818, 0.685], [1.724, 5.622, 9.468], [4.459, 7.35, 1.527], [9.258, 1.967, 8.681], [0.193, 7.786, 0.145], [6.077, 8.269, 3.399], [7.093, 2.896, 4.483], [2.83, 4.043, 6.128], [0.433, 9.47, 2.126], [0.717, 1.91, 2.324], [8.569, 9.504, 6.736], [8.102, 9.074, 2.065], [6.697, 0.052, 5.205], [7.259, 5.878, 3.834], [2.555, 8.819, 0.41], [5.949, 7.444, 6.063], [3.813, 6.481, 7.25], [9.134, 6.541, 5.724], [4.411, 2.331, 0.954], [0.913, 5.891, 4.577], [0.873, 2.928, 4.666], [4.964, 4.648, 2.757], [7.212, 3.214, 9.204], [1.656, 8.411, 8.518], [10.021, 5.39, 1.12], [3.663, 8.995, 4.813], [6.479, 2.143, 6.963], [2.871, 4.97, 1.424], [8.699, 1.041, 3.583], [4.265, 1.333, 5.657], [4.756, 7.302, 9.502], [7.177, 6.796, 0.965], [3.763, 6.584, 4.182], [3.143, 2.304, 3.177], [9.307, 7.238, 3.054], [1.778, 0.459, 4.368], [9.473, 9.387, 4.625], [9.478, 4.334, 3.531], [5.589, 4.682, 5.498], [4.375, 3.839, 8.105], [9.914, 7.443, 7.818], [8.738, 8.821, 9.651], [3.813, 10.533, 2.104], [0.904, 8.536, 5.962], [6.111, 8.993, 8.153], [6.434, 5.789, 8.063], [5.59, 9.544, 0.217], [8.481, 4.31, 6.843], [7.456, 1.139, 0.986], [5.638, 1.48, 3.157], [1.008, 3.349, 10.241]], "Si": [[1.488, 9.372, 7.242], [1.627, 1.88, 3.64], [1.284, 8.34, 1.26], [4.24, 1.42, 2.346]]}}, "structure_relaxed_by_dft": {"cubic_cell_side_angstrom": 10.575, "positions_angstrom": {"Al": [[5.515, 6.565, 0.267], [0.339, 2.08, 0.684], [10.451, 8.508, 9.103], [3.337, 6.22, 2.507], [5.345, 7.213, 7.749], [7.376, 7.347, 2.644], [4.162, 9.013, 1.229], [9.678, 8.165, 6.164], [7.737, 9.454, 8.238], [8.016, 2.051, 10.171], [3.19, 10.565, 5.215], [8.977, 4.096, 1.846], [9.803, 5.915, 4.104], [9.757, 5.57, 7.459], [5.913, 1.649, 5.254], [1.296, 4.386, 5.457], [7.278, 1.777, 2.639], [5.772, 4.268, 8.836]], "Ge": [[0.384, 4.971, 10.297], [6.404, 4.341, 3.644], [4.21, 4.893, 6.407], [5.015, 7.824, 4.623], [4.227, 3.965, 1.217], [5.449, 10.306, 9.219], [8.009, 2.677, 7.384], [8.349, 0.123, 5.234], [9.568, 9.031, 2.896], [0.31, 1.259, 8.561]], "Mg": [[2.078, 7.504, 4.631], [2.807, 7.253, 9.423], [9.348, 2.687, 4.566], [7.204, 5.772, 6.029], [7.52, 9.886, 0.454], [8.892, 6.803, 0.015], [3.552, 1.677, 7.419], [2.03, 4.02, 8.366]], "O": [[1.877, 7.336, 2.483], [8.991, 1.567, 6.15], [2.699, 10.3, 6.9], [0.666, 4.728, 7.056], [4.206, 0.803, 8.989], [5.216, 4.781, 10.512], [0.363, 0.682, 10.216], [1.62, 2.123, 7.849], [7.194, 0.337, 9.16], [9.553, 5.351, 9.251], [7.283, 3.609, 2.105], [0.148, 10.173, 7.848], [9.292, 2.818, 0.667], [1.787, 5.658, 9.527], [4.434, 7.227, 1.506], [9.213, 1.979, 8.662], [0.198, 7.777, 0.165], [6.034, 8.275, 3.312], [7.095, 2.859, 4.416], [2.94, 3.997, 5.712], [0.475, 9.468, 2.121], [0.672, 1.868, 2.324], [8.506, 9.433, 6.711], [8.087, 9.037, 2.024], [6.64, 0.044, 5.194], [7.23, 5.893, 3.779], [2.595, 8.715, 0.416], [5.994, 7.428, 6.023], [3.789, 6.475, 7.083], [9.138, 6.5, 5.69], [4.334, 2.255, 0.953], [0.935, 5.844, 4.536], [0.793, 2.877, 4.679], [4.91, 4.625, 2.721], [7.136, 3.2, 9.145], [1.628, 8.429, 8.518], [9.978, 5.388, 1.15], [3.658, 8.937, 4.816], [6.404, 2.211, 6.904], [2.778, 4.888, 1.474], [8.656, 1.003, 3.565], [4.233, 1.325, 5.6], [4.726, 7.232, 9.442], [7.143, 6.741, 0.932], [3.803, 6.533, 4.193], [3.079, 2.259, 3.179], [9.295, 7.233, 3.03], [1.724, 0.422, 4.39], [9.445, 9.332, 4.618], [9.415, 4.318, 3.524], [5.65, 4.659, 5.43], [4.221, 3.845, 7.978], [9.879, 7.405, 7.802], [8.674, 8.784, 9.605], [3.779, 10.418, 2.17], [0.916, 8.484, 5.949], [6.018, 8.961, 8.107], [6.363, 5.724, 7.993], [5.549, 9.499, 0.233], [8.534, 4.282, 6.799], [7.404, 1.152, 0.987], [5.587, 1.483, 3.158], [1.059, 3.332, 10.221]], "Si": [[1.483, 9.353, 7.213], [1.561, 1.841, 3.655], [1.295, 8.3, 1.294], [4.181, 1.374, 2.364]]}}, "run_times": ["melt and quench on the learned potential PET-MAD-S 1.6 (with VASP's single points, to correct its pressure), 6 runs (98 to 103 atoms): 4,463 to 5,760 s each on 4 vCPUs (AMD EPYC).", "r²SCAN+rVV10 relaxation in VASP, 6 runs (98 to 103 atoms): 301 to 964 s each on 16 vCPUs (AMD EPYC, Intel Xeon).", "r²SCAN response to a field in VASP, 4 runs (98 to 103 atoms): 778 to 1,243 s each on 16 vCPUs (AMD EPYC, Intel Xeon).", "r²SCAN+rVV10 force constants in VASP, 4 runs (98 to 103 atoms): 594 to 1,231 s each on 16 vCPUs (AMD EPYC, Intel Xeon).", "r²SCAN+rVV10 elastic constants in VASP, 6 runs (98 to 103 atoms): 946 to 1,913 s each on 16 vCPUs (AMD EPYC, Intel Xeon).", "HSE06 levels in VASP, 4 runs (98 to 103 atoms): 97 to 191 s each on 16 vCPUs (AMD EPYC, Intel Xeon).", "r²SCAN optical spectrum in VASP, 4 runs (98 to 103 atoms): 333 to 741 s each on 16 vCPUs (AMD EPYC, Intel Xeon)."]}